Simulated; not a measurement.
{"step": "Mo(N(CH3)2)3* → Mo(N(CH3)2)2* + N(CH3)2*", "face": "Mo₃Si(110)", "about": "Part of a network of reactions for the thermal atomic layer deposition of Mo3Si on itself. The slab was cut from the crystal at rev-vdW-DF2's lattice (a = 4.891 Å), and is 6.7 Å thick, with its lowest 44% of atoms held and Si outermost. In rev-vdW-DF2 it had the lowest surface energy of 15 endings of 5 low-index faces that aren't polar, each in its smallest cell, at chemical potentials midway between those of the film's equilibria with its two neighbouring solids. In rev-vdW-DF2's tests of this slab with Cl, CO and an adatom, a finer k-mesh than the energies' moved an energy of adsorption by up to 0.008 eV (0.5%), a wider cell (where the site was the same) by 0.005 eV (0.3%), and more held layers by 0.05 eV (3.1%), where the percentages are of those energies' mean size.", "method": "Plane-wave PAW DFT in our DFT code. rev-vdW-DF2 made the structures and vibrations, from starts that learned potentials proposed, and r²SCAN+rVV10, optB88-vdW and RPBE are single points on those structures. optB88-vdW is close kin to rev-vdW-DF2, so their agreement shows little, and RPBE has no dispersion, so it binds large fragments too weakly. A star marks what is adsorbed. Each fragment is alone in its cell on a clean face, where a film that grows is crowded and rough. Energies are electronic, with no zero-point energy unless they say so. The slab is Mo72Si36, with its lowest 48 atoms held, in a cell of 2.03 nm² by 25 Å, with a dipole correction. Its k-mesh is 2×2 shifted for structures and 2×2 shifted for energies, which are extrapolated from a Gaussian smearing of 0.2 eV. Each energy had a search for lower electronic states. rev-vdW-DF2's also tested for a magnet, and the other methods have spin only where it found one. Wavenumbers are with the slab held still, so by the reduced mass the stretch of a bond to one of its atoms is too low, by up to about half where that atom is much the lighter. Reactants and products are each at their lowest found, and apart, from runs that aren't among those timed here. Atoms count as bonded within 1.22 times the sum of their covalent radii plus 0.1 Å, and hollows of different stacking aren't told apart.", "search": "The learned potential PET-MAD began 18 scans and 40 guesses with the bonds half made, and refined the lowest, which it also tried at 24 other places. Another learned potential climbed from 32 copies of the lowest tops. DFT tried 4 of the lowest paths, and a lower one may exist. Moves between sites and conformers are taken to be faster than the step. One calculator jumped between all these structures, which is the likely cause of any warning on its trajectory's energy.", "known_errors": ["Against 15 barriers of small molecules on Ru, Rh, Ir and NiAl, derived from measurements (three are those of functionals that match molecular beams, one of them RPBE), the mean absolute error was 0.41 eV (46% of the mean size) in rev-vdW-DF2, 0.50 (55%) in r²SCAN+rVV10, 0.35 (39%) in optB88-vdW and 0.16 (18%) in RPBE. On average rev-vdW-DF2 put the 7 from the gas 0.56 eV (77%) too low, the 5 splittings on the surface 0.29 eV (31%) too low and the 3 recombinations 0.28 eV (22%) too high. In rev-vdW-DF2, 29 differences between them of over 0.2 eV (0.87 on average) were 58% off, and 86% had the right sign. So rev-vdW-DF2 missed our pass mark (0.2 eV and 25%, with differences under 50% off and 85% right in sign). RPBE met it. Trends between faces are barely tested. No measured case had a halogen, a precursor or a large ligand, or was on Mo or a silicide.", "In all 26 whole reactions that were checked against tabulated enthalpies (of metal halides, carbonyls and RuO₄), all four methods put the way from the gaseous precursor to the film too far uphill, by a mean 1.6 to 1.9 eV a molecule (47% to 57% of the mean size). Their spread doesn't show this error, and how it's shared among the steps is unknown.", "A random 162 steps were searched again on PET-MAD alone, about three times as hard and from another seed. In rev-vdW-DF2 its top was over 0.1 eV lower (about 14% of a typical barrier) in 24, and that much higher in 11. Only 10 of the lower ones were converged saddles that lead to the products, and those were at most 0.5 eV lower.", "As a test of the program alone, VASP made r²SCAN+rVV10 single points on the same structures for 1099 steps of smaller fragments without spin. Its barriers differed from our DFT code's by a mean 0.004 eV (0.6% of their mean size), and by at most 0.03."], "outcome": "The top is a saddle that was converged on DFT's forces, with a negative curvature along its mode. DFT relaxations from its two sides gave the structures before and after it. Those could stop at 0.05 eV/Å, so either may be a shelf and no true minimum.", "top_above_the_reactants_eV": {"rev-vdW-DF2": 0.42, "r²SCAN+rVV10": 0.33, "optB88-vdW": 0.5, "RPBE": 0.3, "range": "0.20 eV, 52% of their mean size (0.17 eV without RPBE)"}, "reaction_energy_eV": {"rev-vdW-DF2": -0.46, "r²SCAN+rVV10": -0.5, "optB88-vdW": -0.3, "RPBE": -0.39, "range": "0.20 eV, 48% of their mean size (0.20 eV without RPBE)", "signs": "agree"}, "rates": {"about": "By transition-state theory, at kT/h over the highest in free energy of the top and the two sides, with no tunnelling, diffusion or count of equivalent paths. Where two fragments meet, a constant is per site, and is to be multiplied by both coverages. The adsorbate's atoms vibrate harmonically on a rigid slab, with imaginary modes and those under 50 cm⁻¹ raised to that, which understates the entropy of what is loosely bound.", "°C": [200, 300, 400], "forward": {"rev-vdW-DF2_zero_point_change_to_the_top_eV": -0.02, "rev-vdW-DF2_prefactor_over_the_top_at_300_°C_per_s": "1.6e+13", "log10_rate_constant_per_s": {"rev-vdW-DF2": [8.9, 9.7, 10.2], "r²SCAN+rVV10": [9.8, 10.5, 10.9], "optB88-vdW": [8.0, 9.0, 9.6], "RPBE": [10.1, 10.7, 11.1], "range": [2.1, 1.7, 1.5], "range_without_RPBE": [1.8, 1.5, 1.3]}}, "backward": {"rev-vdW-DF2_zero_point_change_to_the_top_eV": 0.0, "rev-vdW-DF2_prefactor_over_the_top_at_300_°C_per_s": "1.0e+13", "log10_rate_constant_per_s": {"rev-vdW-DF2": [3.7, 5.3, 6.5], "r²SCAN+rVV10": [4.2, 5.7, 6.8], "optB88-vdW": [4.5, 6.0, 7.0], "RPBE": [5.7, 7.0, 7.9], "range": [2.0, 1.7, 1.4], "range_without_RPBE": [0.8, 0.7, 0.5]}}}, "in_rev-vdW-DF2": {"apart": {"Mo(N(CH3)2)3*": "Mo to 3 Mo and 1 Si; N to 1 Mo (×2)", "Mo(N(CH3)2)2*": "Mo to 3 Mo and 3 Si; N to 1 Si (×2)", "N(CH3)2*": "N to 1 Mo and 1 Si"}, "along_the_path": {"before": {"eV_against_the_top_on_the_structures_mesh": -0.2, "parting_Mo1–N6_Å": 2.3, "bonded": "Mo to 3 Mo and 3 Si; N to 1 Si (×2)"}, "top": {"eV_against_the_top_on_the_structures_mesh": 0.0, "parting_Mo1–N6_Å": 3.03, "bonded": "Mo to 3 Mo and 3 Si; N to 1 Si (×2)"}, "after": {"eV_against_the_top_on_the_structures_mesh": -0.58, "parting_Mo1–N6_Å": 4.04, "bonded": "Mo to 3 Mo and 3 Si; N to 1 Mo and 1 Si; N to 1 Si"}}, "at_the_top": {"bonds_to_the_slab_Å": {"Mo1–Si(s)": [2.47, 2.85, 2.95], "Mo1–Mo(s)": [2.72, 2.91, 3.01], "N6–Si(s)": [1.8], "N24–Si(s)": [1.87]}, "own_bonds_Å": {"C2–N6": 1.46, "N6–C7": 1.46, "Mo1–N15": 1.99, "C11–N15": 1.46, "N15–C16": 1.46, "Mo1–N24": 2.23, "C20–N24": 1.48, "N24–C25": 1.48}, "bader_charge_e": -0.87, "bader_charges_e": {"Mo1": 0.88, "C2": 0.32, "N6": -1.37, "C7": 0.32, "C11": 0.33, "N15": -1.03, "C16": 0.33, "C20": 0.3, "N24": -1.33, "C25": 0.28}, "work_function_eV": {"clean": 4.7, "with_it": 3.89}, "d_band_centre_of_the_bonded_atoms_when_clean_eV": -0.36, "largest_move_of_a_slab_atom_Å": 0.21, "wavenumbers_cm-1": "65i 61 74 81 87 98 118 133 137 159 168 173 189 214 237 245 254 259 267 276 277 285 297 315 328 376 440 504 516 532 881 908 928 1002 1016 1028 1044 1067 1067 1094 1101 1110 1123 1130 1133 1195 1211 1212 1374 1376 1380 1397 1399 1403 1409 1413 1417 1420 1425 1427 1428 1436 1439 1443 1450 1460 2863 2870 2872 2874 2901 2902 2908 2913 2932 2956 2972 2975 2981 3010 3010 3022 3023 3032", "structure_Å": "Mo1 0.00 0.00 1.12; C2 3.17 -1.89 2.72; H3 3.89 -2.73 2.68; H4 2.91 -1.72 3.78; H5 3.68 -0.99 2.33; N6 1.96 -2.17 1.94; C7 1.22 -3.31 2.48; H8 1.07 -3.18 3.56; H9 0.24 -3.38 1.99; H10 1.76 -4.26 2.32; C11 0.24 -0.53 4.04; H12 -0.08 0.24 4.77; H13 1.26 -0.31 3.72; H14 0.24 -1.50 4.58; N15 -0.68 -0.58 2.91; C16 -2.02 -0.89 3.39; H17 -2.36 -0.12 4.12; H18 -2.02 -1.86 3.91; H19 -2.74 -0.92 2.57; C20 -1.14 2.60 2.48; H21 -1.99 2.41 1.81; H22 -1.07 3.69 2.66; H23 -1.32 2.09 3.44; N24 0.11 2.10 1.86; C25 1.24 2.39 2.78; H26 1.40 3.48 2.85; H27 1.03 2.00 3.78; H28 2.16 1.94 2.39; Mo(s) 0.03 -1.42 -1.54; Mo(s) -0.80 0.93 -1.51; Mo(s) 2.00 0.59 -0.63; Si(s) 0.46 2.62 0.11; Si(s) 2.03 -1.90 0.17; Si(s) -2.06 -0.84 0.05"}}, "notes": ["Whatever has over nine atoms other than H is in a wider cell than the rest. Each energy is taken against its own cell's clean slab."], "run_times": ["a search for a fragment's poses with the learned potential PET-MAD (136 atoms): 1,339 s on 16 vCPUs (Intel Xeon).", "a search for a step's saddles with the learned potential PET-MAD (136 atoms): 1,465 s on 16 vCPUs (AMD EPYC).", "rev-vdW-DF2 search for a saddle and its ends in our DFT code, with the learned potential PET-MAD choosing the steps, 2 runs (136 atoms): 884 to 3,545 s each on 16 vCPUs (AMD EPYC, Intel Xeon).", "rev-vdW-DF2 relaxation of a slab in our DFT code (108 atoms): 55 s on 16 vCPUs (AMD EPYC).", "rev-vdW-DF2 single point on a slab in our DFT code, with a search for lower electronic states, 3 runs (108 to 136 atoms): 33 to 559 s each on 16 vCPUs (AMD EPYC).", "r²SCAN+rVV10 single point on a slab in our DFT code, with a search for lower electronic states, 2 runs (108 to 136 atoms): 122 to 643 s each on 16 vCPUs (AMD EPYC, Intel Xeon).", "optB88-vdW single point on a slab in our DFT code, with a search for lower electronic states, 2 runs (108 to 136 atoms): 48 to 70 s each on 16 vCPUs (AMD EPYC).", "RPBE single point on a slab in our DFT code, with a search for lower electronic states, 2 runs (108 to 136 atoms): 31 to 49 s each on 16 vCPUs (AMD EPYC).", "searches for saddles and their ends with a learned potential, and not DFT (136 atoms): 13 s on one shared H100.", "rev-vdW-DF2 force constants of an adsorbate by finite differences in our DFT code, 5 runs (136 atoms): 977 to 5,288 s each on 16 vCPUs (AMD EPYC, Intel Xeon)."]}